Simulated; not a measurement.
{"formula": "Hf2Sb2S7", "space_group": "Imm2", "property": "infrared spectrum", "method": {"name": "r²SCAN+rVV10, from the harmonic vibrations at Γ and the Born charges, with the response to a field in r²SCAN", "program": "dft", "known_error": "In our tests of r²SCAN on 200 measured infrared and Raman lines of 41 crystals, half of the frequencies were within 1.6% and nine in ten within 7%, soft ones worst, but no intensity was compared with a measurement."}, "notes": ["By symmetry, the optical modes are 4A2, seen in Raman spectra alone; and 10A1 + 6B1 + 10B2, seen in both Raman and infrared spectra.", "Only a few kinds of bond are examined in naming a mode's motion, so it may also stretch others.", "The lines are at their harmonic, transverse frequencies, and a negative one is imaginary. Stability away from Γ wasn't calculated. Intensities are areas, averaged over directions and for a mole of the formula as it's written. A relative one has the largest as 100, and is null where symmetry forbids the line. Brackets give the direction of the field that is absorbed. Only the main shares of the kinetic energy are given.", "The values leave out spin–orbit coupling.", "The remaining notes are on the crystal's structure and ground state.", "The gap in r²SCAN+rVV10 is typically 20 to 30% too narrow, by our tests."], "caution": "Some of these results are doubtful; see the notes after them.", "values": {"infrared_active_lines": 26, "strongest_line_cm-1": null, "as_calculated_for_the_unstable_structure": {"strongest_line_cm-1": null, "its_intensity_km_per_mol": null, "total_intensity_km_per_mol": 5243, "highest_polar_longitudinal_frequency_cm-1": 382, "lines": [{"frequency_cm-1": -50, "symmetry": "B2 (∥ b)", "relative_intensity": 100, "raman_active": true, "kinetic_energy": "Sb 50%, S 32%, Hf 19%", "motion": "stretches Sb–S"}, {"frequency_cm-1": 60, "symmetry": "B2 (∥ b)", "relative_intensity": 0, "raman_active": true, "kinetic_energy": "Sb 64%, S 30%"}, {"frequency_cm-1": 70, "symmetry": "A2", "relative_intensity": null, "raman_active": true, "kinetic_energy": "Sb 84%, S 16%"}, {"frequency_cm-1": 74, "symmetry": "A1 (∥ c)", "relative_intensity": 7, "raman_active": true, "kinetic_energy": "Sb 81%"}, {"frequency_cm-1": 82, "symmetry": "B1 (∥ a)", "relative_intensity": 3, "raman_active": true, "kinetic_energy": "Hf 87%"}, {"frequency_cm-1": 85, "symmetry": "B1 (∥ a)", "relative_intensity": 0, "raman_active": true, "kinetic_energy": "Sb 56%, Hf 34%"}, {"frequency_cm-1": 97, "symmetry": "A1 (∥ c)", "relative_intensity": 2, "raman_active": true, "kinetic_energy": "Sb 41%, Hf 40%, S 19%"}, {"frequency_cm-1": 105, "symmetry": "B2 (∥ b)", "relative_intensity": 2, "raman_active": true, "kinetic_energy": "Hf 70%, S 16%"}, {"frequency_cm-1": 123, "symmetry": "A1 (∥ c)", "relative_intensity": 1, "raman_active": true, "kinetic_energy": "Hf 63%, S 18%, Sb 18%"}, {"frequency_cm-1": 154, "symmetry": "A2", "relative_intensity": null, "raman_active": true, "kinetic_energy": "S 97%", "motion": "stretches Hf–S"}, {"frequency_cm-1": 171, "symmetry": "B2 (∥ b)", "relative_intensity": 50, "raman_active": true, "kinetic_energy": "S 80%", "motion": "stretches Sb–S and Hf–S"}, {"frequency_cm-1": 185, "symmetry": "B1 (∥ a)", "relative_intensity": 81, "raman_active": true, "kinetic_energy": "S 84%", "motion": "stretches Hf–S"}, {"frequency_cm-1": 199, "symmetry": "B2 (∥ b)", "relative_intensity": 5, "raman_active": true, "kinetic_energy": "S 82%"}, {"frequency_cm-1": 208, "symmetry": "B1 (∥ a)", "relative_intensity": 6, "raman_active": true, "kinetic_energy": "S 98%", "motion": "stretches Hf–S"}, {"frequency_cm-1": 224, "symmetry": "B2 (∥ b)", "relative_intensity": 38, "raman_active": true, "kinetic_energy": "S 78%, Hf 20%", "motion": "stretches Hf–S"}, {"frequency_cm-1": 226, "symmetry": "A1 (∥ c)", "relative_intensity": 4, "raman_active": true, "kinetic_energy": "S 90%"}, {"frequency_cm-1": 251, "symmetry": "A1 (∥ c)", "relative_intensity": 27, "raman_active": true, "kinetic_energy": "S 85%", "motion": "stretches Hf–S"}, {"frequency_cm-1": 256, "symmetry": "A2", "relative_intensity": null, "raman_active": true, "kinetic_energy": "S 98%", "motion": "stretches Hf–S"}, {"frequency_cm-1": 267, "symmetry": "A1 (∥ c)", "relative_intensity": 4, "raman_active": true, "kinetic_energy": "S 84%"}, {"frequency_cm-1": 273, "symmetry": "B2 (∥ b)", "relative_intensity": 16, "raman_active": true, "kinetic_energy": "S 91%", "motion": "stretches Hf–S and Sb–S"}, {"frequency_cm-1": 280, "symmetry": "B1 (∥ a)", "relative_intensity": 34, "raman_active": true, "kinetic_energy": "S 79%, Hf 21%", "motion": "stretches Hf–S"}, {"frequency_cm-1": 298, "symmetry": "B2 (∥ b)", "relative_intensity": 51, "raman_active": true, "kinetic_energy": "S 86%", "motion": "stretches Hf–S"}, {"frequency_cm-1": 304, "symmetry": "B2 (∥ b)", "relative_intensity": 2, "raman_active": true, "kinetic_energy": "S 94%", "motion": "stretches Hf–S"}, {"frequency_cm-1": 307, "symmetry": "A1 (∥ c)", "relative_intensity": 2, "raman_active": true, "kinetic_energy": "S 97%", "motion": "stretches Hf–S"}, {"frequency_cm-1": 311, "symmetry": "A2", "relative_intensity": null, "raman_active": true, "kinetic_energy": "S 89%", "motion": "stretches Sb–S"}, {"frequency_cm-1": 312, "symmetry": "B1 (∥ a)", "relative_intensity": 7, "raman_active": true, "kinetic_energy": "S 89%", "motion": "stretches Sb–S"}, {"frequency_cm-1": 341, "symmetry": "A1 (∥ c)", "relative_intensity": 9, "raman_active": true, "kinetic_energy": "S 85%", "motion": "stretches Sb–S and Hf–S"}, {"frequency_cm-1": 347, "symmetry": "B2 (∥ b)", "relative_intensity": 0, "raman_active": true, "kinetic_energy": "S 85%", "motion": "stretches Sb–S"}, {"frequency_cm-1": 369, "symmetry": "A1 (∥ c)", "relative_intensity": 1, "raman_active": true, "kinetic_energy": "S 94%", "motion": "stretches Sb–S and Hf–S"}, {"frequency_cm-1": 377, "symmetry": "A1 (∥ c)", "relative_intensity": 8, "raman_active": true, "kinetic_energy": "S 94%", "motion": "stretches Hf–S"}]}}, "structure": {"cell": {"a": 3.657, "b": 13.549, "c": 11.287}, "sites": [["Hf", "2a", 0, 0, 0], ["Hf", "2b", 0, 0.5, 0.2073], ["Sb", "4d", 0, 0.2152, 0.4946], ["S", "2a", 0, 0, 0.5453], ["S", "4d", 0, 0.1114, 0.8259], ["S", "4d", 0, 0.3078, 0.1411], ["S", "4d", 0, 0.3897, 0.5859]], "relaxed_in": "r²SCAN+rVV10", "starting_structure": "a calculated one from the Alexandria database"}, "ground_state": {"method": "r²SCAN+rVV10", "program": "dft", "energy_above_hull_meV_per_atom": 116, "magnetic_order": "none"}, "notes_on_the_results": {"notes": ["The mode at 50i cm⁻¹ would give the strongest line if its frequency were real. The second strongest line, at 185 cm⁻¹, is 81% as strong as the strongest, so a small error could make them change places. No line or strength counts as a value, since the structure is unstable.", "The Born charges, as means over directions and each element's atoms, are 3.98 for Hf, 3.54 for Sb and −2.15 for S. A line's dipole needn't follow from the mean Born charges, since their principal values run from 2.51 to 5.91 for Hf, from 0.98 to 6.61 for Sb and from −4.46 to −0.26 for S.", "An imaginary frequency means that in r²SCAN+rVV10 the crystal would distort along that vibration. Moving the atoms along the vibration at 50i cm⁻¹ would lower the space group to Cm.", "The remaining notes are on the crystal's structure and ground state.", "The crystal's relaxation moved far from the starting structure."]}, "run_times": {"this_property": ["r²SCAN+rVV10 finite-difference Γ-point phonons with their ground state (11 atoms, 81 k-points): 2.7 min on 16 vCPUs (Intel Xeon).", "r²SCAN DFPT permittivity and Born charges with their ground state (11 atoms, 81 k-points, further k-points of its own for the field's response): 86 s on 16 vCPUs (Intel Xeon).", "Together these used 66 vCPU-minutes."]}}